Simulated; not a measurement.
{"formula": "Ag2HfAs2O6", "space_group": "C2/m", "property": "Bader charges", "method": {"name": "r²SCAN, with Bader's analysis of the density", "program": "our DFT code", "known_error": "In our tests on over 100 crystals, our DFT code's and VASP's mean charges of an element differed by 0.01 e in the median, and by about 0.3 e at most, in perchlorates, where our DFT code's match a calculation with all the electrons."}, "notes": ["A Bader charge is not an oxidation state: in a salt it's usually smaller, and in an alloy it also counts how the atoms share the space.", "Our own script averages the atoms' charges, and gives any maximum of the density on a bond between two like atoms of a non-metal or metalloid to those atoms.", "The values leave out spin–orbit coupling.", "The remaining notes are on the crystal's structure and ground state.", "r²SCAN puts Cu's and Ag's filled d levels too high, so such a compound's gap is typically 0.8 to 1.5 eV too narrow, and can close."], "values": {"mean_charges_e": {"Ag": 0.39, "Hf": 2.8, "As": 1.99, "O": -1.26}, "mean_basin_volumes_Å3": {"Ag": 23.9, "Hf": 10.0, "As": 13.2, "O": 15.8}}, "structure": {"cell": {"a": 8.854, "b": 5.564, "c": 7.805, "beta": 104.88}, "sites": [["Ag", "4i", 0.145, 0, 0.4461], ["Hf", "2a", 0, 0, 0], ["As", "4i", 0.2889, 0, 0.758], ["O", "4i", 0.206, 0, 0.9308], ["O", "8j", 0.0846, 0.2543, 0.2004]], "relaxed_in": "r²SCAN", "starting_structure": "a calculated one from the Alexandria database"}, "ground_state": {"method": "r²SCAN", "program": "our DFT code", "energy_above_hull_meV_per_atom": 84, "magnetic_order": "none"}, "notes_on_the_results": {"notes": ["The basins leave out 4% of the cell, where the density is under 0.001 electrons per bohr³."]}, "run_times": {"this_property": ["Our DFT code, r²SCAN single point with Bader charges (11 atoms, 196 k-points): 24 s on 4 vCPUs (AMD EPYC)."]}}